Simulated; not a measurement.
{"formula": "TlCu2Se2", "space_group": "I4/mmm", "property": "relaxed structure and formation energy", "method": {"name": "r²SCAN", "program": "our DFT code", "known_error": "On compounds other than oxides and halides in our tests, it missed measured formation enthalpies by 0.06 eV per atom and volumes by 1.6% on average. Its competing phases and elements may have used one too. Put on one zero, their energies agreed within 0.13 meV per atom in nine of ten, but about one magnetic run in fifty ended in another state."}, "notes": ["A learned potential took the relaxation's first steps, and DFT finished it. No distortion of lower symmetry was looked for, except any that an order of spins or orbitals brings, so the crystal may be unstable against one.", "The values with spin–orbit coupling rest on a further run, with no atom moved. All the others leave it out. In our tests on six compounds, our DFT code and VASP differed by 0.01 eV per atom on average in the coupling's effect on the formation energy.", "The hull is built from a list of measured and predicted phases of these elements, in the same method. Most of those were relaxed by a learned potential and then loosely by DFT, which in a few left the potential's cell as it was.", "In our tests the cohesive energies of 22 transition metals missed by 0.4 eV per atom on average, and a compound carries its elements' errors in proportion.", "Without spin–orbit coupling, which lowers free atoms of Tl, Pb, Bi and Po, the cohesive energy is too high.", "The states at the Fermi level are averaged over about 0.1 eV.", "The formation energy is relative to hcp Tl, fcc Cu and trigonal Se.", "Our list of phases has no other structure of this formula, so none was compared."], "structure": {"cell": {"a": 3.853, "c": 14.333}, "sites": [["Tl", "2a", 0, 0, 0], ["Cu", "4d", 0, 0.5, 0.25], ["Se", "4e", 0, 0, 0.3556]], "relaxed_in": "r²SCAN", "before_relaxation": {"source": "a calculated one from the Materials Project", "space_group": "I4/mmm", "cell": {"a": 3.844, "c": 14.316}, "sites": [["Tl", "2a", 0, 0, 0], ["Cu", "4d", 0, 0.5, 0.25], ["Se", "4e", 0, 0, 0.3562]]}}, "values": {"formation_energy_eV_per_atom": -0.318, "energy_above_hull_meV_per_atom": 0, "cohesive_energy_eV_per_atom": 3.3, "band_gap_eV": 0.0, "states_at_fermi_level_per_eV_per_atom": 0.44, "unenhanced_sommerfeld_coefficient_mJ_per_K2_per_mol_of_atoms": 1.04, "density_g_per_cm3": 7.64, "volume_Å3_per_atom": 21.28, "magnetic_order": "none", "formation_energy_with_spin_orbit_eV_per_atom": -0.29, "band_gap_with_spin_orbit_eV": 0.0, "states_at_fermi_level_with_spin_orbit_per_eV_per_atom": 0.45, "dimensions_of_bonding": 3, "is_polar": false, "nearest_neighbours_Å": {"Cu–Se": 2.45, "Tl–Se": 3.42}, "neighbours": {"Tl": "8 Se at 3.42 Å [TlSe₈ cube]", "Cu": "4 Se at 2.45 Å and 4 Cu at 2.72 Å [CuSe₄ tetrahedron, angles 104 to 112°]", "Se": "4 Cu at 2.45 Å and 4 Tl at 3.42 Å"}, "shortest_distances_of_other_pairs_Å": {"Tl–Tl": 3.85}, "lowest_mixture_of_other_formulas": [{"formula": "Tl5Cu14Se10", "space_group": "C2/m", "share_of_atoms": 0.58, "formation_energy_eV_per_atom": -0.259, "structure_is_from": "the Materials Project"}, {"formula": "TlCu2Se3", "space_group": "Cc", "share_of_atoms": 0.36, "formation_energy_eV_per_atom": -0.277, "structure_is_from": "OQMD"}, {"formula": "Tl2Se", "space_group": "P3", "share_of_atoms": 0.06, "formation_energy_eV_per_atom": -0.45, "structure_is_by_analogy": true}], "energy_above_that_mixture_meV_per_atom": -41}, "measured": ["Measured: formation enthalpy -118.6 kJ/mol (298 K, EMF of cells with a Cu+ solid electrolyte).", "Measured: formation enthalpy -118.6 kJ/mol, or -0.2459 eV/atom (298 K, EMF of cells with a Cu+ solid electrolyte)."], "notes_on_the_results": {"notes": ["The relaxed crystal is itself among the listed phases, one from the Materials Project, and the Materials Project or the COD lists a sample in its space group.", "No lower state came from starting with parallel or opposed spins."]}, "run_times": {"relaxation_and_ground_state": ["Our DFT code, r²SCAN single point, 11 runs: from 4 s (5 atoms, 100 k-points, spin-polarised) to 12 s (10 atoms, 196 k-points, spin-polarised, light settings) on 4 vCPUs, summing to 82 s.", "Our DFT code, r²SCAN single point (10 atoms, 288 k-points, spin-polarised, light settings): 12 s on 16 vCPUs (Intel Xeon).", "Our DFT code, r²SCAN relaxation, 2 runs (5 atoms, 5 steps): 5 s (400 k-points) and 15 s (800 k-points) on 4 vCPUs.", "Our DFT code, r²SCAN single point with band energies (5 atoms, 400 k-points, bands at 184 k-points): 13 s on 4 vCPUs (Intel Xeon Platinum 8488C).", "Our DFT code, r²SCAN single point with density of states (5 atoms, 243 k-points, 1,944-point k-mesh for the density of states): 10 s on 4 vCPUs (AMD EPYC 9R45).", "Our DFT code, r²SCAN+SOC single point with density of states (5 atoms, 243 k-points, 1,944-point k-mesh for the density of states): 29 s on 4 vCPUs (Intel Xeon 6975P-C).", "Together these used 13 vCPU-minutes."]}}